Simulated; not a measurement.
{"formula": "ZnScInF6", "space_group": "P312", "property": "relaxed structure and formation energy", "method": {"name": "r²SCAN", "program": "dft", "known_error": "On oxides and halides in our tests, it missed measured formation enthalpies by 0.07 eV per atom and volumes by 1% on average. Its competing phases and elements may have used any of our builds. Put on one zero, their energies agreed within 0.13 meV per atom in nine of ten, but about one magnetic run in fifty ended in another state."}, "notes": ["A learned potential took the relaxation's first steps, and DFT finished it. No distortion of lower symmetry was looked for, except any that an order of spins or orbitals brings, so the crystal may be unstable against one.", "The hull is built from a list of measured and predicted phases of these elements, in the same method. Most of those were relaxed by a learned potential and then loosely by DFT, which in a few left the potential's cell as it was.", "In our tests the cohesive energies of 22 transition metals missed by 0.4 eV per atom on average, and a compound carries its elements' errors in proportion.", "Through its 6 F, Zn shares edges with 3 Sc, and corners with 6 In. Through its 6 F, Sc shares edges with 3 Zn, and corners with 6 In. Through its 6 F, In shares corners with 6 Zn and 6 Sc.", "Our list of phases has no other structure of this formula, so none was compared.", "The gap of a halide in r²SCAN is typically 25 to 35% too narrow, by our tests."], "values": {"formation_energy_eV_per_atom": -3.105, "energy_above_hull_meV_per_atom": 67, "cohesive_energy_eV_per_atom": 4.57, "band_gap_eV": 4.1, "gap_is_direct": false, "least_direct_gap_eV": 4.27, "density_g_per_cm3": 3.72, "volume_Å3_per_atom": 16.84, "magnetic_order": "none", "dimensions_of_bonding": 3, "is_polar": false, "nearest_neighbours_Å": {"Sc–F": 2.03, "Zn–F": 2.04, "In–F": 2.77}, "neighbours": {"Zn": "6 F at 2.04 Å [ZnF₆ octahedron, angles 78 to 97°]", "Sc": "6 F at 2.03 Å [ScF₆ octahedron, angles 78 to 97°]", "In": "6 F at 2.77 Å [InF₆ octahedron, angles 81 to 99°]", "F": "1 Sc at 2.03 Å, 1 Zn at 2.04 Å (Sc–F–Zn 102°) and 1 In at 2.77 Å"}, "shortest_distances_of_other_pairs_Å": {"Zn–Sc": 3.15}, "lowest_mixture_of_other_formulas": [{"formula": "ScF3", "space_group": "Pm-3m", "share_of_atoms": 0.444, "formation_energy_eV_per_atom": -4.256, "structure_is_from": "the Materials Project"}, {"formula": "ZnF2", "space_group": "P4_2/mnm", "share_of_atoms": 0.333, "formation_energy_eV_per_atom": -2.591, "structure_is_from": "the Materials Project"}, {"formula": "InF2", "space_group": "C2/c", "share_of_atoms": 0.167, "formation_energy_eV_per_atom": -2.498, "structure_is_from": "Alexandria"}, {"formula": "In", "share_of_atoms": 0.056}], "energy_above_that_mixture_meV_per_atom": 67}, "structure": {"cell": {"a": 5.464, "c": 5.86}, "sites": [["Zn", "1a", 0, 0, 0], ["Sc", "1c", "1/3", "2/3", 0], ["In", "1f", "2/3", "1/3", 0.5], ["F", "6l", 0.0497, 0.3352, 0.811]], "relaxed_in": "r²SCAN", "before_relaxation": {"source": "a calculated one from the Alexandria database", "space_group": "P312", "cell": {"a": 5.572, "c": 5.838}, "sites": [["Zn", "1a", 0, 0, 0], ["Sc", "1c", "1/3", "2/3", 0], ["In", "1f", "2/3", "1/3", 0.5], ["F", "6l", 0.0533, 0.3376, 0.8081]]}}, "notes_on_the_results": {"notes": ["The formation energy is relative to hcp Zn, hcp Sc (ferromagnetic in r²SCAN, unlike the real metal; the moments lower that metal by about 40 meV per Sc atom), tetragonal In and F₂ molecules.", "No moments survive from a start with parallel spins.", "The band gap is indirect, from a point near k = (0.33, 0.33, 0.21) to A. The least direct gap lies at A. Here k is in the reciprocal axes of the conventional cell."]}, "run_times": {"relaxation_and_ground_state": ["The learned potential PET-MAD, first guess at the structure, which DFT may not use (9 atoms): 10 s on 4 vCPUs (Intel Xeon).", "r²SCAN single point (9 atoms, 81 k-points, spin-polarised): 10 s on 4 vCPUs (AMD EPYC).", "r²SCAN relaxation (9 atoms, 81 k-points, 6 steps): 11 s on 4 vCPUs (AMD EPYC).", "r²SCAN relaxation (9 atoms, 7×7×7 k-mesh, 2 steps): 7 s on 16 vCPUs (AMD EPYC).", "r²SCAN single point with band energies, 3 runs (9 atoms, 81 k-points): from 8 s (bands at 21 k-points) to 12 s (bands at 68 k-points) on 4 vCPUs (AMD EPYC), summing to 29 s.", "Together these used 5.9 vCPU-minutes."]}}